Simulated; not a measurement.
{"formula": "La2LuSe3", "space_group": "P-3m1", "property": "relaxed structure and formation energy", "method": {"name": "r²SCAN+rVV10", "program": "dft"}, "notes": ["A learned potential took the relaxation's first steps, and DFT finished it. No distortion of lower symmetry was looked for, except any that an order of spins or orbitals brings, so the crystal may be unstable against one.", "The hull is built from a list of measured and predicted phases of these elements, in the same method. Most of those were relaxed by a learned potential and then loosely by DFT, which in a few left the potential's cell as it was.", "The states at the Fermi level are averaged over about 0.1 eV.", "A label such as Se1 counts that element's sites, in the structure's order.", "The formation energy is relative to double hcp La, hcp Lu (ferromagnetic in r²SCAN+rVV10, unlike the real metal; the moments lower that metal by about 25 meV per Lu atom) and trigonal Se.", "Our list of phases has no other structure of this formula, so none was compared."], "values": {"formation_energy_eV_per_atom": -2.122, "energy_above_hull_meV_per_atom": 9, "cohesive_energy_eV_per_atom": 5.65, "band_gap_eV": 0.0, "states_at_fermi_level_per_eV_per_atom": 0.52, "unenhanced_sommerfeld_coefficient_mJ_per_K2_per_mol_of_atoms": 1.23, "density_g_per_cm3": 7.37, "volume_Å3_per_atom": 25.88, "magnetic_order": "none", "dimensions_of_bonding": 3, "is_polar": false, "nearest_neighbours_Å": {"Lu–Se": 2.82, "La–Se": 3.0}, "neighbours": {"La": "6 Se (3 at 3.00 and 3 at 3.06 Å) [LaSe₆ octahedron, angles 85 to 94°]", "Lu": "6 Se at 2.82 Å [LuSe₆ octahedron, angles 86 to 94°]", "Se1": "6 La at 3.00 Å", "Se2": "3 Lu at 2.82 Å and 3 La at 3.06 Å"}, "lowest_mixture_of_other_formulas": [{"formula": "LaLuSe2", "space_group": "R-3m", "share_of_atoms": 0.667, "formation_energy_eV_per_atom": -2.058, "structure_is_by_analogy": true}, {"formula": "LaSe", "space_group": "Fm-3m", "share_of_atoms": 0.333, "formation_energy_eV_per_atom": -2.274, "structure_is_from": "the Materials Project"}], "energy_above_that_mixture_meV_per_atom": 9}, "structure": {"cell": {"a": 4.141, "c": 10.459}, "sites": [["La", "2d", "1/3", "2/3", 0.327], ["Lu", "1a", 0, 0, 0], ["Se", "1b", 0, 0, 0.5], ["Se", "2d", "1/3", "2/3", 0.8564]], "relaxed_in": "r²SCAN+rVV10", "before_relaxation": {"source": "a calculated one from the Open Quantum Materials Database", "space_group": "P-3m1", "cell": {"a": 4.157, "c": 10.531}, "sites": [["La", "2d", "1/3", "2/3", 0.3274], ["Lu", "1a", 0, 0, 0], ["Se", "1b", 0, 0, 0.5], ["Se", "2d", "1/3", "2/3", 0.8556]]}}, "notes_on_the_results": {"notes": ["Through its 6 Se, La shares edges with 9 La and 3 Lu, and corners with 3 La (La–Se–La 180°) and 3 Lu. Through its 6 Se, Lu shares edges with 6 La and 6 Lu, and corners with 6 La.", "The relaxed crystal is itself among the listed phases, one from OQMD.", "No lower state came from starting with parallel or opposed spins."], "on_the_method": {"known_error": "On compounds with a large volume per atom in our tests, it missed measured formation enthalpies by 0.06 eV per atom and volumes by 1.7% on average. Its competing phases and elements may have used any of our builds. Put on one zero, their energies agreed within 0.13 meV per atom in nine of ten, but about one magnetic run in fifty ended in another state."}}, "run_times": {"relaxation_and_ground_state": ["The learned potential PET-MAD, first guess at the structure, which DFT may not use (6 atoms): 12 s on 4 vCPUs (Intel Xeon).", "r²SCAN+rVV10 single point, 8 runs (6 atoms): from 10 s (243 k-points, light settings) to 26 s (243 k-points, spin-polarised, light settings) on 4 vCPUs (Intel Xeon), summing to 2.2 min.", "r²SCAN+rVV10 single point, 4 runs (12 atoms, 144 k-points, spin-polarised, light settings): 5 to 21 s each on 16 vCPUs, summing to 67 s.", "r²SCAN+rVV10 relaxation, 2 runs (6 atoms, 5 steps): 13 s (243 k-points) and 17 s (576 k-points) on 16 vCPUs (Intel Xeon).", "r²SCAN+rVV10 single point with band energies (6 atoms, 400 k-points, bands at 192 k-points): 9 s on 16 vCPUs (Intel Xeon).", "Together these used 38 vCPU-minutes."]}}